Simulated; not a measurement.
{"formula": "Tm3Ni6Si2", "space_group": "Im-3m", "property": "orbital make-up of the electronic states", "method": {"name": "r²SCAN, with Löwdin's projections of the states", "program": "our DFT code", "known_error": "In our tests on 61 crystals, our DFT code and VASP agreed within 0.05 eV on a centre and 1 point on a share nine times in ten, but another choice of orbitals often changes a share by 10 to 60% of itself, and typically moves a centre by 0.1 eV, or by 0.3 for an early metal's d and 0.7 for a metal's p."}, "notes": ["Our DFT code projects the states on free atoms' orbitals, made orthogonal by Löwdin's method, and our own script averages over energy, so counts and shares are approximate.", "A shell's centre is the mean energy of the middle 80% of its filled states, over all its element's atoms, and its marks are the means around their 10% and 90% points. Its count includes its share of the bonds, so a formally empty shell has one too.", "Energies are from the Fermi level, and states are counted down to −12 eV, or −17 for Tm 5d and Si 3p. A shell may have gaps between its marks, so its centre is a mean and needn't be a level. Weight in a distant band can pull a mark far out, and the centre too.", "Densities of states are of both spins, and are converged to about 5%, except beside narrow peaks and in dips. Those at the Fermi level are averaged over about 0.1 eV, so beside a steep edge they take in its tail.", "The rest of the states lies in shells that aren't named, such as most elements' outer s, or in no orbital, as between the atoms. Most metals' empty p shells aren't projected on, so their neighbours' counts and shares take in part of that weight.", "The d shell of Tm is wide enough to take in part of the neighbours' states, so its weight in the filled states and at the Fermi level can be too high.", "The remaining notes are on the crystal's structure and ground state.", "Tm is calculated as trivalent, with its 4f electrons held in the core, so their moment and levels are left out. Its PAW file is pslibrary's, regenerated with an added f projector that was set by agreement with VASP."], "structure": {"cell": {"a": 8.625}, "sites": [["Tm", "12e", 0.2875, 0, 0], ["Ni", "24h", 0, 0.3305, 0.3305], ["Si", "8c", 0.25, 0.25, 0.25]], "relaxed_in": "r²SCAN", "starting_structure": "a calculated one from the Materials Project"}, "values": {"filled_shells": {"Tm 5d": {"electrons_per_atom": 2.3, "centre_eV": -2.7, "lower_mark_eV": -6.6, "upper_mark_eV": -0.5}, "Ni 3d": {"electrons_per_atom": 8.9, "centre_eV": -2.24, "lower_mark_eV": -3.8, "upper_mark_eV": -1.0}, "Si 3p": {"electrons_per_atom": 3.2, "centre_eV": -3.96, "lower_mark_eV": -6.0, "upper_mark_eV": -0.8}}, "states_at_the_fermi_level_per_eV_per_atom": 0.26, "mean_states_per_eV_per_atom_in_ranges_from_the_fermi_level": {"−1.5 to 0 eV": 1.08, "−0.3 to 0 eV": 0.42, "0 to 0.3 eV": 0.78, "0 to 1.5 eV": 0.49}, "shares_at_the_fermi_level_percent": {"Ni 3d": 52, "Tm 5d": 20, "Si 3p": 19, "the rest": 9}, "states_at_the_fermi_level_per_eV_per_atom_of_its_element": {"Tm 5d": 0.19, "Ni 3d": 0.25, "Si 3p": 0.27}}, "ground_state": {"method": "r²SCAN", "program": "our DFT code", "energy_above_hull_meV_per_atom": 0, "magnetic_order_without_4f_moments": "none"}, "notes_on_the_results": {"notes": ["Within 1.5 eV of the Fermi level the density of states, per eV and atom and averaged over about 0.1 eV, is highest (2.73) at −1.45 eV. Within 1.5 eV of the Fermi level it is lowest (0.20) at +1.15 eV."]}, "run_times": {"this_property": ["Our DFT code, r²SCAN single point with density of states (22 atoms, 6×6×6 k-mesh, 11×11×11 k-mesh for the density of states): 27 s on 16 vCPUs (AMD EPYC)."]}}